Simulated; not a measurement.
{"material": "amorphous Zn₅₁In₃₃Mg₁₆ oxide", "nominal_atomic_percent": {"In": 15.24, "Mg": 7.39, "O": 53.81, "Zn": 23.56}, "how_its_cells_were_made": "The learned potential PET-MAD-S 1.6 cooled 6 melts of about 101 atoms (starting temperature 2700 to 3200 K) at 60 to 71 K/ps, with its pressure corrected to DFT's, to 45% of their starting temperature, and then to 300 K in a few ps. VASP, in r²SCAN+rVV10 without spin, then relaxed each glass's atoms and volume at 0 K. Springs kept the hot anions from pairing. So fast a quench leaves more disorder than a real glass has, and the composition may really crystallise or unmix.", "cells": 6, "density": {"method": "The volume that VASP's r²SCAN+rVV10 gave after the learned potential's quench.", "known_error": "It was 4% from the measured density (root mean square) in 45 oxide glasses and dense films.", "g_per_cm3": 5.65}, "thermal_conductivity": {"method": "Calculated by the harmonic theory of Allen and Feldman, in r²SCAN+rVV10 without spin, by our plane-wave PAW DFT code. That relaxed each cell's atoms again at its volume, to 0.003 eV/Å, and found its force constants by perturbation theory, at 500 eV and Γ. They were interpolated to 4×4×4 wavevectors, with the long-ranged forces of the Born charges. A mode's diffusivity sums its couplings to the others by the heat flux, and we gave that sum's delta function a Gaussian's standard deviation of 0.98 to 1.1 meV, which is four spacings of the lower half of the modes. The modes have Bose–Einstein statistics, and the structure is frozen at every temperature. Anharmonicity, the long free paths of sound waves, any electrons' heat and a film's interfaces are left out.", "known_error": "It usually reads low, and it failed its check on films. For about 55 bulk oxide glasses at room temperature, it gave a median 0.8 of the measured value, and 0.65 to 1.1 for eight in ten. About a quarter of those were measured as diffusivities, which we multiplied by our own heat capacities. For 19 oxide and nitride films the median was 0.8 too, but that range was 0.5 to 1.6, and it predicted the changes between one laboratory's films no better than assuming none. In–Zn and In–Ga–Zn oxides read 0.45 to 0.75, and no oxide of Hf or Zr could be checked. Other temperatures are nearly unchecked, and the cold values can be much lower still, as Si₃N₄'s was at 100 K.", "numerical_tests": "In tests on three to fourteen oxide cells each, other k-points, a higher cutoff or HSE06 moved the value at 300 K by under 2%. Twice the atoms moved Al₂O₃'s by 2%, and SiO₂'s by −1 ± 8%. VASP's force constants, with our own sum, agreed within 3% in two cells.", "cautions": ["Some of these results are doubtful; see the notes after them."], "at_300_k_w_per_m_k": 0.764, "its_standard_error_over_the_cells": 0.01, "by_cell_at_300_k_w_per_m_k": {"1": 0.794, "2": 0.745, "3": 0.715, "4": 0.76, "5": 0.782, "6": 0.788}, "thermal_diffusivity_at_300_k_mm2_per_s": 0.294, "by_temperature_w_per_m_k": {"100 K": 0.435, "150 K": 0.568, "200 K": 0.659, "250 K": 0.721, "300 K": 0.764, "400 K": 0.814, "500 K": 0.841, "600 K": 0.857}, "notes_on_the_results": {"cautions": ["In cell 5, the Bragg reflections are near or over our limit for a glass, so there may be some crystalline order.", "In cell 4, some interpolated modes away from Γ are imaginary, and are left out."]}}, "minimum_thermal_conductivity": {"method": "Cahill and Pohl's formula, for comparison, with the speeds of sound from Voigt's averages of VASP's r²SCAN+rVV10 elastic constants. For those a learned potential proposed how the ions follow a strain.", "known_error": "For about 75 oxides and nitrides, the value at 300 K was a median 1.0 times the measured one, and 0.7 to 1.6 for eight in ten. Such cells' Young's moduli average about a fifth under the measured ones, so the speeds are probably a tenth low.", "longitudinal_and_transverse_speeds_km_per_s": [5.2, 2.58], "at_300_k_w_per_m_k": 0.94, "at_high_temperature_w_per_m_k": 1.1}, "thermodynamics": {"method": "Our harmonic sums over the same r²SCAN+rVV10 modes of our DFT code, at constant volume.", "known_error": "They weren't checked against measurements. They leave out anharmonicity, expansion, the glass transition and the configurational entropy.", "heat_capacity_j_per_g_k": {"100 K": 0.208, "150 K": 0.302, "200 K": 0.373, "250 K": 0.424, "300 K": 0.459, "400 K": 0.503, "500 K": 0.527, "600 K": 0.541}, "vibrational_entropy_at_300_k_j_per_k_and_mole_of_atoms": 22.3, "zero_point_energy_mev_per_atom": 59.9}, "vibrations": {"method": "Our sums over the same harmonic r²SCAN+rVV10 modes and Allen–Feldman diffusivities of our DFT code, with the cells pooled. A participation ratio is 1 where all atoms share a mode's energy equally.", "known_error": "They weren't checked against measurements. In four cells of various glasses, VASP's wavenumbers agreed within about 5 cm⁻¹ (root mean square). So small a cell describes the lowest band poorly, and overstates a localised mode's participation ratio.", "columns": ["per cent of the modes", "their mean diffusivity in mm²/s", "per cent of the conductivity at 300 K", "their mean participation ratio at Γ", "per cent of the infrared intensity at Γ, by the Born charges of every cell"], "by_wavenumber_per_cm": {"0 to 50": [1.8, 0.904, 6.9, 0.18, 0.3], "50 to 100": [10.0, 0.441, 18.5, 0.29, 1.1], "100 to 150": [12.8, 0.368, 19.5, 0.32, 1.7], "150 to 200": [9.7, 0.338, 13.2, 0.36, 2.9], "200 to 250": [7.8, 0.264, 8.0, 0.38, 4.6], "250 to 300": [6.8, 0.186, 4.7, 0.31, 8.0], "300 to 350": [7.5, 0.199, 5.2, 0.29, 13.0], "350 to 400": [7.4, 0.214, 5.2, 0.28, 16.7], "400 to 450": [7.2, 0.234, 5.2, 0.29, 19.9], "450 to 500": [7.4, 0.231, 4.8, 0.27, 13.1], "500 to 550": [6.8, 0.215, 3.8, 0.26, 7.6], "550 to 600": [6.6, 0.201, 3.1, 0.23, 5.5], "600 to 650": [5.2, 0.142, 1.6, 0.16, 3.1], "650 to 700": [2.6, 0.071, 0.4, 0.08, 1.7], "700 to 750": [0.6, 0.029, 0.0, 0.02, 0.6], "750 to 800": [0.1, 0.004, 0.0, 0.02, 0.1]}}, "dielectric_response": {"method": "Perturbation theory in r²SCAN+rVV10 by our DFT code, on a shifted 2×2×2 mesh, with the ions' part from the harmonic modes at Γ. One soft mode can dominate that part in a cell, so these are medians over every cell.", "known_error": "These weren't themselves checked against measurements. In 356 oxide cells both constants were a median 2% above those of a method in VASP, whose static constant erred by about 25% against measured oxides. That one was 1.6 to 1.8 times too high for five of nine films with much La or Zr, and only 0.4 to 0.6 of the four highest measured constants, those of Nb₂O₅, SrTa₂O₆, LaLuO₃ and a bismuth borate.", "electronic_dielectric_constant": 4.17, "static_dielectric_constant": 13.3, "mean_born_charges_e": {"In": 3.12, "Mg": 2.01, "O": -2.07, "Zn": 2.06}}, "run_times": ["r²SCAN+rVV10 relaxation, perturbation theory with a field and Allen–Feldman sums in our DFT code, 6 runs (97 to 104 atoms): 587 to 816 s each on 16 vCPUs (AMD EPYC)."]}